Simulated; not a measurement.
{"formula": "Ba4Pt", "space_group": "P2/m", "property": "surface energy and work function", "of": {"face": "(0 0 1)", "termination": "Ba, with Ba at 0.68 Å and Pt at 2.14 Å beneath it as cut"}, "method": {"name": "r²SCAN+rVV10 on a slab", "program": "dft", "known_error": "In our r²SCAN tests on four faces of Fe and Ni, work functions were 0.25 to 1.0 eV too low, and Fe's mean surface energy matched measurement; other magnets' are untested."}, "notes": ["The slab was started in the crystal's magnetic order, and no other was tried at the face.", "The surface stress is rough: in our test on one face of a metal, it went from 0.8 to 1.9 N/m with the mesh and the thickness.", "Layers, chains or molecules can stay where the learned potential left them, with forces under the limit, so the outer atoms' moves are unsure.", "The cut breaks no bond between nearest neighbours.", "The slab is bare and stoichiometric. A learned potential (PET-OMat) chose its cut and starting positions, from which r²SCAN+rVV10 relaxed it. A reconstruction may have been missed, and no other thickness was tried.", "The values leave out spin–orbit coupling.", "The remaining notes are on the crystal's structure and ground state.", "r²SCAN+rVV10 can give a metal moments that are too large, or that the real one lacks, and can choose the wrong order."], "caution": "The crystal's structure or ground state is in some doubt; see the notes after the results.", "structure": {"cell": {"a": 7.5, "b": 4.677, "c": 7.517, "beta": 96.96}, "sites": [["Ba", "2m", 0.2584, 0, 0.7129], ["Ba", "2n", 0.2209, 0.5, 0.1956], ["Pt", "1a", 0, 0, 0]], "relaxed_in": "r²SCAN+rVV10", "starting_structure": "a calculated one from the Open Quantum Materials Database", "slab": {"atoms": 10, "thickness_A": 14.9, "surface_cell": {"a": 4.68, "b": 7.5, "gamma": 90.0}}}, "values": {"surface_energy_J_per_m2": 0.32, "work_function_eV": 2.48, "tensile_surface_stress_averaged_over_directions_N_per_m": -0.2, "outer_atoms_move_out_from_slab_middle_A": {"Ba": -0.3}}, "ground_state": {"method": "r²SCAN+rVV10", "program": "dft", "energy_above_hull_meV_per_atom": 0, "magnetic_order": "ferromagnetic", "kind_of_order_is_decided_in_this_method": false}, "notes_on_the_results": {"notes": ["The remaining notes are on the crystal's structure and ground state.", "The magnetic order is undecided, since no order with opposed spins was tried."]}, "run_times": {"this_property": ["The learned potential PET-OMat, first guess at the structure, which DFT may not use (5 atoms): 16 s on 4 vCPUs (Intel Xeon).", "The learned potential PET-OMat, screening and relaxations of candidate slabs, 3 runs (at most 96 atoms): from 19 s (1 face) to 75 s (12 faces) on 16 vCPUs, summing to 1.9 min.", "r²SCAN+rVV10 relaxation in a fixed cell, 3 runs (10 atoms, spin-polarised, cell with vacuum): from 86 s (40 k-points, 5 steps) to 2.2 min (32 k-points, 4 steps) on 16 vCPUs, summing to 5.2 min.", "r²SCAN+rVV10 single point, 6 runs (spin-polarised): from 46 s (10 atoms, 96 k-points, cell with vacuum) to 2.8 min (10 atoms, 72 k-points, cell with vacuum) on 16 vCPUs, summing to 10 min.", "Together these used 4.7 vCPU-hours.", "These runs were for 3 cuts of its faces together."]}}